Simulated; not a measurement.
{"fragment": "NO", "formula": "NO", "covered_by": "Si*, 18 in the cell, or 15.6 a nm²", "face": "NiSi₂(111)", "about": "Part of a network of reactions for the thermal atomic layer deposition of NiSi2 on itself. The slab was cut from the crystal at rev-vdW-DF2's lattice (a = 5.437 Å), and is 10.9 Å thick, with its lowest 50% of atoms held and Si outermost. In rev-vdW-DF2 it had the lowest surface energy of 18 endings of 9 low-index faces that aren't polar, each in its smallest cell, at chemical potentials midway between those of the film's equilibria with its two neighbouring solids. In rev-vdW-DF2's tests of this slab with Cl, CO and an adatom, a finer k-mesh than the energies' moved an energy of adsorption by up to 0.02 eV (2.5%), a wider cell (where the site was the same) by 0.009 eV (1.1%), and more held layers by 0.01 eV (1.2%), where the percentages are of those energies' mean size.", "method": "Plane-wave PAW DFT in our DFT code. rev-vdW-DF2 made the structures and vibrations, from starts that learned potentials proposed, and r²SCAN+rVV10, optB88-vdW and RPBE are single points on those structures. optB88-vdW is close kin to rev-vdW-DF2, so their agreement shows little. RPBE has no dispersion, so it binds large fragments too weakly, to the slab and to each other. A star marks what is adsorbed. Energies are electronic, with no zero-point energy unless they say so. PET-MAD ran with D3 dispersion. The slab is Ni36Si72, with its lowest 54 atoms held, in a cell of 1.15 nm² by 27.5 Å, with a dipole correction. Its k-mesh is 2×2 shifted for structures and 3×3 shifted for energies, which are extrapolated from a Gaussian smearing of 0.2 eV. Each energy had a search for lower electronic states. rev-vdW-DF2's also tested for a magnet, and the other methods have spin only where it found one. In a bond or a structure the slab's atoms are marked (s) and the layer's (l), and z is from the slab's highest atom under the layer alone. Atoms count as bonded within 1.22 times the sum of their covalent radii plus 0.1 Å, and hollows of different stacking aren't told apart. Wavenumbers are with the slab held still, so by the reduced mass the stretch of a bond to one of its atoms is too low, by up to about half where that atom is much the lighter. The layer is held still too, so the stretch of a heavy atom's bond to one of its light atoms can be several times too low. The layer serves as the surface. Its atoms stay near their places in the lowest arrangement found in which all touch the slab, and none of the slab's moves by over about 1.8 Å. Each energy is taken against that layer alone. Whatever the equation names is added to the whole layer. Whether such a layer would form, or last at a process's temperature, isn't tested here.", "the_layer_alone_in_rev-vdW-DF2": {"copies_by_their_bonds": {"Si to 1 Ni and 3 Si": 9, "Si to 1 Si": 9}, "contacts_of_bonding_length_between_copies": {"Si–Si": 27}}, "known_errors": ["Against 9 binding energies of H, O and small molecules on Ru, Rh and Ir, derived from measurements, the mean absolute error was 0.33 eV (29% of the mean size) in rev-vdW-DF2, 0.49 (43%) in r²SCAN+rVV10, 0.33 (29%) in optB88-vdW and 0.29 (25%) in RPBE. In rev-vdW-DF2, all of them were too strong. RPBE's error is mostly that of NH₃ and two alkanes, which it binds too weakly or not at all. In rev-vdW-DF2, 7 differences between them of over 0.2 eV (0.61 on average) were 25% off, and 100% had the right sign. So rev-vdW-DF2 missed our pass mark (0.2 eV and 25%, with differences under 50% off and 85% right in sign). Trends between faces are barely tested. No measured case had a halogen, a precursor or a large ligand, or was on Mo or a compound.", "That check is of clean faces. Among spectators only two values were checked, water's binding among O on Ru and CO's barrier to burning among O on Rh (with 0.44 of a layer, against the measured 0.5), and the mean absolute error was 0.18 eV (20% of the mean size) in rev-vdW-DF2, 0.33 (37%) in r²SCAN+rVV10, 0.18 (21%) in optB88-vdW and 0.27 (30%) in RPBE. These are too few for a pass.", "A lower arrangement may exist. A fragment that is no step's reactant has seldom had such a start.", "Of 161 random states and tops on covered faces, a search twice as long from another seed found one lower by over 0.1 eV for 29 (18%), by 1.12 eV at most, and only a higher one for 25. It found one for 1 of the 2 that had none.", "In 14 random cases with no spin in the narrower cells, VASP's r²SCAN+rVV10 gave the saddles' heights over their two ends within 0.008 eV of this program's on average (1.0% of their mean size), and 0.04 eV at worst."], "search": "The learned potential PET-MAD relaxed 40 starts, and then 16 changes to the lowest. Another learned potential relaxed the lowest again, with more starts. DFT relaxed 5 of the proposed structures.", "reaction": "NO(g) → NO*", "its_energy_eV": {"covered": {"rev-vdW-DF2": -1.66, "r²SCAN+rVV10": -1.56, "optB88-vdW": -1.79, "RPBE": -0.82, "range": "0.97 eV, 67% of their mean size (0.23 eV without RPBE)", "signs": "agree"}, "clean": {"rev-vdW-DF2": -1.63, "r²SCAN+rVV10": -1.42, "optB88-vdW": -1.77, "RPBE": -0.96}}, "rise_from_the_clean_face_eV": {"rev-vdW-DF2": -0.03, "r²SCAN+rVV10": -0.14, "optB88-vdW": -0.02, "RPBE": 0.13, "range": "0.27 eV, of values near zero (0.12 eV without RPBE)", "signs": "differ, but only by RPBE's"}, "in_rev-vdW-DF2": {"bonded": "N to 2 Si; O to 1 Si", "bonded_on_the_clean_face": "N to 2 Si; O to 1 Si", "bonds_to_the_slab_Å": {"N1–Si(l)": [1.82, 1.83], "O2–Si(l)": [1.75]}, "own_bonds_Å": {"N1–O2": 1.46}, "bader_charge_e": -2.17, "bader_charges_e": {"N1": -1.24, "O2": -0.93}, "work_function_eV": {"the_layer_alone": 4.77, "with_it": 4.69}, "structure_Å": "N1 0.00 0.00 3.79; O2 -1.24 0.72 4.07; Si(l) -0.13 -1.58 2.89; Si(l) 1.31 0.90 2.89; Si(l) -1.99 1.15 2.56"}, "doubts": ["Some of these results are doubtful; see the notes after them."], "notes_on_the_results": {"doubts": ["NO* moves distant atoms of the slab or the layer by up to 0.47 Å, so its energy may include a change of the face itself.", "NO* on the clean face moves an atom of the slab by 0.84 Å, so it doesn't simply lie on the face as that was cut."]}, "run_times": ["a search for a fragment's layers with the learned potential PET-MAD (129 atoms): 3,088 s on 16 vCPUs (AMD EPYC).", "anneals by molecular dynamics, and relaxations with a learned potential, and not DFT (126 atoms): 99 s on one shared H100.", "relaxations with a learned potential, and not DFT, 2 runs (126 to 128 atoms): 1 to 7 s each on one shared H100.", "rev-vdW-DF2 relaxation of a slab in our DFT code, 7 runs (126 to 128 atoms): 78 to 232 s each on 16 vCPUs (AMD EPYC, Intel Xeon).", "rev-vdW-DF2 single point on a slab in our DFT code, with a search for lower electronic states, 4 runs (126 to 128 atoms): 58 to 644 s each on 16 vCPUs (AMD EPYC, Intel Xeon).", "a search for a fragment's poses with the learned potential PET-MAD (128 atoms): 275 s on 16 vCPUs (AMD EPYC).", "r²SCAN+rVV10 single point on a slab in our DFT code, with a search for lower electronic states, 2 runs (126 to 128 atoms): 252 to 291 s each on 16 vCPUs (AMD EPYC).", "optB88-vdW single point on a slab in our DFT code, with a search for lower electronic states, 2 runs (126 to 128 atoms): 78 to 95 s each on 16 vCPUs (AMD EPYC, Intel Xeon).", "RPBE single point on a slab in our DFT code, with a search for lower electronic states, 2 runs (126 to 128 atoms): 57 to 138 s each on 16 vCPUs (AMD EPYC, Intel Xeon).", "rev-vdW-DF2 force constants of an adsorbate by finite differences in our DFT code (128 atoms): 607 s on 16 vCPUs (Intel Xeon)."]}